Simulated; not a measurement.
{"formula": "BaAs2O6", "space_group": "C2/c", "property": "point defect", "of": {"defect": "F on O's site", "site": ["O", "8f", 0.1834, 0.3844, 0.0374]}, "method": {"name": "r²SCAN supercell at one k-point, searched from several starting structures in PBEsol, relaxed in VASP, given its energies by single points in our DFT code, corrected for its size, and set against HSE06's band edges", "program": "VASP 6.6.1 for the supercells' structures, with our DFT code for their energies, our DFT code for the band edges and the permittivity, and pydefect 0.10.1 for the correction", "known_error": "Twenty donors' levels were 0.15 eV from measured ones on average, but the seven deeper than 0.1 eV were 0.4 off and the worst 1.4; formation energies were 0.5 eV off for Schottky and Frenkel pairs, nearly all in halides, and a like calculation of neutral oxygen vacancies was 0.8 eV off. All those tests but the oxygen vacancies' had VASP's energies for the supercells, and not our DFT code's. The cells weren't relaxed again in our DFT code, which would usually change the energies only slightly. A capture's relaxation and emission peak are more sensitive to that."}, "notes": ["The remaining notes are on the crystal's structure and ground state.", "A real form can lie above another if it is made at high pressure or temperature. DFT can also misrank two forms, as r²SCAN puts rutile above anatase, and hcp Co above bcc.", "The gap in r²SCAN is typically 20 to 30% too narrow, by our tests."], "caution": "Some of these results are doubtful; see the notes after them.", "structure": {"cell": {"a": 7.358, "b": 17.848, "c": 4.991, "beta": 128.47}, "sites": [["Ba", "4e", 0, 0.1442, 0.25], ["As", "4e", 0, 0.5344, 0.25], ["As", "4e", 0, 0.6878, 0.25], ["O", "8f", 0.1443, 0.2678, 0.6459], ["O", "8f", 0.1776, 0.4695, 0.6059], ["O", "8f", 0.1834, 0.3844, 0.0374]], "relaxed_in": "r²SCAN", "starting_structure": "a calculated one from the Materials Project"}, "values": {"host_band_gap_eV": 5.0, "stable_charges": [1, -1], "transition_levels": [{"charges": "+1/-1", "above_valence_band_eV": 3.17, "below_conduction_band_eV": 1.83}], "formation_energy_with_fermi_level_at_valence_band_top_eV": {"+1": -1.89, "0": 1.68, "-1": 4.46}, "formation_energy_with_fermi_level_in_mid_gap_eV": 0.61, "growth_for_these_energies": {"favours_the_defect": "most", "chemical_potentials_from_elements_at_0_K_eV": {"F": -2.63, "O": -1.18}, "in_equilibrium_with": ["solid As₂O₃ from the Materials Project", "solid BaF₂ from the Materials Project", "solid Ba(AsF₆)F (structure by analogy)"]}, "capture_of_a_carrier": {"charge_before": -1, "captures": "hole", "zero_phonon_line_eV": 2.77, "relaxation_energy_eV": null, "mean_phonon_energy_meV": null, "huang_rhys_factor": null, "classical_barrier_to_nonradiative_capture_eV": null, "emission_peak_if_radiative_eV": null, "emission_width_at_300_K_eV": null}}, "ground_state": {"method": "r²SCAN", "program": "our DFT code", "energy_above_hull_meV_per_atom": 10, "magnetic_order": "none"}, "notes_on_the_results": {"notes": ["Charges from +1 to −1 were calculated, in a supercell of 72 atoms whose images lie 9.8 Å apart. There, at one mean-value k-point, away from Γ, VASP relaxed 13 defect structures with PBEsol, and then, with r²SCAN, the best at each charge that the defect held. A relaxation stops, often at its first step in the second functional, once it is predicted to gain under 4 meV more in the first or 8 meV in the second, and that gain is counted. One that runs out of steps may have up to 50 meV left. The size correction (after Kumagai and Oba) uses a static permittivity of 9.1 to 10.0 by axis. Of three sites it is on the one that is lowest at a charge of +1, by 0.21 and 0.29 eV in PBEsol. Its other charges were started only there, and on another site its levels may differ.", "Aligned by the mean electrostatic potential, HSE06's valence-band top lies 0.79 eV below r²SCAN's, and its conduction-band bottom 0.42 eV above r²SCAN's, whose gap is 3.80 eV with the supercell's settings. Unless it is said below, a deep level stays put while those edges move, so its depth changes by that edge's shift.", "The formation energies and levels are from single points in our DFT code with r²SCAN, at the same k-point, on the structures that VASP relaxed: the perfect cell's and the defect's at charges of +1, 0 and −1. The elements' energies are our DFT code's too, as the chemical potentials are. The structures, the spins, the orbitals that decide which states count and the relaxation that follows a capture are VASP's. So are r²SCAN's own gap and band edges above, and the energy by which the perfect crystal traps a carrier, which therefore compares only roughly with the energies here.", "The level (+1/−1) takes more than one electron at once (negative U), and there the charge 0 lies 0.40 eV higher.", "At a charge of +1, it has 1 As at 1.86 Å, where O had 2 As at 1.77 to 1.89 Å (of which 1 As is now 2.58 Å away). At a charge of −1, it has 2 As at 2.00 to 2.46 Å, 1 O at 2.43 Å and 1 Ba at 2.73 Å, where O had 2 As at 1.77 to 1.89 Å, 1 O at 2.61 Å and 1 Ba at 2.83 Å, and lies 0.8 Å off the site.", "At a charge of −1 the defect can capture a hole from the valence-band top, which frees 2.77 eV. The energy that the atoms then give to phonons is uncertain, since before they move the captured carrier may lie partly in a band, so it isn't given, and nor is what follows from it. Any error in HSE06's gap passes into these energies. This capture is at the level (0/−1), 2.77 eV above the valence-band top and 2.23 eV below the conduction-band bottom. That isn't among the levels above, since the state at a charge of 0 misses being stable by 0.40 eV where it comes nearest. In that state, with one unpaired electron and 70% of the atoms' spin on one As and two O, it has 2 As at 1.87 to 2.62 Å and 1 Ba at 2.76 Å, where O had 2 As at 1.77 to 1.89 Å and 1 Ba at 2.83 Å, and lies 0.3 Å off the site. The hole is taken from its band's edge, though by this method it first traps itself in this crystal, by 0.88 eV, which would lower the zero-phonon line by as much.", "F₂ and O₂ are taken as no richer than at 1000 K and 1 bar, and all else is at 0 K. With the Fermi level less than 1.89 eV above the valence-band top, or less than 0.54 eV below the conduction-band bottom, its energy is below zero, so it would form until it had pushed the Fermi level back.", "Only the nearest neighbours are listed, so longer bonds may be left out. HSE06 often makes so wide a gap too narrow, by a few tenths of an eV or, in the widest, by over 2 eV, so levels may lie further from one edge or both than is given, and one just inside the true gap may be missed. The edges' error also passes into the formation energies of charged states, and of those with a shallow or localised carrier.", "The remaining notes are on the crystal's structure and ground state.", "The crystal lies 10 meV per atom above another structure of this formula, one built by analogy with a form of SrAs₂O₆, in space group P6_3/mcm."]}, "run_times": {"this_property": ["Our DFT code, r²SCAN single point, 5 runs: from 9 s (18 atoms, 36 k-points) to 61 s (72 atoms, 1 k-point, spin-polarised) on 4 vCPUs, summing to 3.0 min.", "Our DFT code, HSE06 single point (18 atoms, 24 k-points): 38 s on 16 vCPUs (AMD EPYC).", "Our DFT code, r²SCAN single point with band energies (18 atoms, 72 k-points, bands at 4 k-points): 16 s on 4 vCPUs (AMD EPYC).", "Our DFT code, r²SCAN DFPT Γ-point phonons, permittivity and Born charges with their ground state (18 atoms, 36 k-points, further k-points of its own for the field's response): 40 s on 16 vCPUs (AMD EPYC).", "pydefect, finite-size charge corrections, 13 runs: 2 s each on 4 vCPUs, summing to 26 s.", "Its runs, timed or not, include those on the perfect crystal, and any on an element, but not those behind its hull of competing phases."]}}